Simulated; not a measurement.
{"formula": "BiSb3Te6", "space_group": "R3m", "property": "Seebeck coefficient against doping and temperature", "of": {"carriers": "holes"}, "method": {"name": "Boltzmann equation at a constant relaxation time, on r²SCAN's bands with spin–orbit coupling and without rVV10", "program": "The DFT code and BoltzTraP2 26.3.1", "known_error": "In our tests on six undoped semimetals at 300 K, it had the wrong sign in four, and missed the measured coefficients by 9 to 177 μV/K. In later tests with the DFT code on ScAs and WSi₂, whose bands overlap by over 1 eV, it had the right signs, and missed their small coefficients by up to 7 μV/K. In our tests on 18 doped crystals with gaps under 1 eV in r²SCAN, it missed 76 measured coefficients by 24 μV/K in the median, and nine in ten by under 100. Our checks add no k-points between the lines that a note describes, so a value can occasionally be off by several times what they show, above all where many bands cross near an edge, as in a supercell."}, "notes": ["Each mass is that of one parabolic band with as many holes and the same conductivity or Seebeck coefficient. Those are of the holes alone, and count the undoped crystal's own among them.", "The values without an axis are for grains of all orientations side by side.", "While one sign of carrier conducts, the coefficient depends on how the relaxation time changes with energy, and not on its length. The second set of values has scattering in proportion to the density of states, which in doped crystals missed measurements by more, nearly always falling short, and sometimes had the wrong sign.", "The highest power factor is sought among the dopings of 10¹⁷ to 10²¹ per cm³ that give the coefficient the carriers' own sign, and leave the Fermi level within 0.5 eV of the gap.", "Doping only moves the Fermi level in the static crystal's bands, which is crude at 10²¹ per cm³. Phonon drag and polarons are left out, and whether the crystal can be so doped or so heated isn't calculated.", "The remaining notes are on the crystal's structure and ground state.", "The ground state's two gaps alone don't show whether spin–orbit coupling has inverted the bands.", "Without spin–orbit coupling, the gap in r²SCAN+rVV10 of a compound of Pb, Bi or Po can be far wider than the real one, as it is in PbTe and Bi₂Te₃.", "With spin–orbit coupling a gap in r²SCAN+rVV10 is usually too narrow, unless the bands are inverted, so it needn't be nearer the real one than the gap without."], "caution": "Some of these results are doubtful; see the notes after them.", "structure": {"cell": {"a": 4.31, "c": 62.267}, "sites": [["Bi", "3a", 0, 0, 0], ["Sb", "3a", 0, 0, 0.1034], ["Sb", "3a", 0, 0, 0.4999], ["Sb", "3a", 0, 0, 0.6017], ["Te", "3a", 0, 0, 0.1937], ["Te", "3a", 0, 0, 0.2999], ["Te", "3a", 0, 0, 0.4097], ["Te", "3a", 0, 0, 0.6949], ["Te", "3a", 0, 0, 0.8017], ["Te", "3a", 0, 0, 0.9081]], "relaxed_in": "r²SCAN+rVV10", "starting_structure": "a calculated one from the Materials Project"}, "values": {"net_doping_per_cm3": [1e+18, 1e+19, 1e+20, 1e+21], "seebeck_coefficient_microvolt_per_K": {"300 K": [219, 261, 112, 13], "600 K": [93, 150, 170, 46], "900 K": [52, 73, 164, 82]}, "seebeck_coefficient_with_scattering_by_density_of_states_microvolt_per_K": {"300 K": [66, 123, 50, -15], "600 K": [-44, -9, 75, -12], "900 K": [-54, -47, 23, 3]}, "seebeck_coefficient_by_axis_microvolt_per_K": {"a": {"300 K": [198, 258, 110, 15], "600 K": [66, 127, 167, 46], "900 K": [27, 48, 152, 80]}, "c": {"300 K": [318, 273, 121, 7], "600 K": [244, 259, 183, 47], "900 K": [197, 207, 209, null]}}, "conductivity_over_relaxation_time_1e18_per_ohm_m_s": {"300 K": [0.5, 1.7, 13, 47], "600 K": [2.6, 3.0, 10, 44], "900 K": [5.7, 5.8, 9.3, 41]}, "conductivity_over_relaxation_time_by_axis_1e18_per_ohm_m_s": {"a": {"300 K": [0.62, 2.1, 16, 55], "600 K": [3.3, 3.7, 12, 51], "900 K": [7.3, 7.4, 11, 47]}, "c": {"300 K": [0.26, 1.1, 8.4, 31], "600 K": [1.2, 1.6, 6.6, 31], "900 K": [2.5, 2.7, 5.8, 29]}}, "undoped_seebeck_coefficient_microvolt_per_K": {"300 K": 152, "600 K": 86, "900 K": 50}, "undoped_seebeck_coefficient_with_scattering_by_density_of_states_microvolt_per_K": {"300 K": 16, "600 K": -48, "900 K": -55}, "undoped_seebeck_coefficient_by_axis_microvolt_per_K": {"a": {"300 K": 126, "600 K": 58, "900 K": 25}, "c": {"300 K": 290, "600 K": 241, "900 K": 195}}, "undoped_conductivity_over_relaxation_time_1e18_per_ohm_m_s": {"300 K": 0.44, "600 K": 2.6, "900 K": 5.7}, "undoped_conductivity_over_relaxation_time_by_axis_1e18_per_ohm_m_s": {"a": {"300 K": 0.55, "600 K": 3.3, "900 K": 7.3}, "c": {"300 K": 0.21, "600 K": 1.2, "900 K": 2.5}}, "undoped_carriers_of_each_sign_per_cm3": {"300 K": 1.6e+18, "600 K": 1.3e+19, "900 K": 3.7e+19}, "fermi_level_below_the_valence_band_top_eV": {"300 K": [-0.04, 0.01, 0.09, 0.28], "600 K": [-0.07, -0.05, 0.05, 0.27], "900 K": [-0.09, -0.08, 0.0, 0.25]}, "conductivity_mass_in_electron_masses": {"300 K": [0.16, 0.17, 0.21, 0.6], "600 K": [0.25, 0.25, 0.29, 0.63], "900 K": [0.36, 0.36, 0.39, 0.68]}, "seebeck_mass_in_electron_masses": {"300 K": [0.77, 0.82, 0.89, null], "600 K": [0.87, 0.87, 0.87, 0.77], "900 K": [0.9, 0.9, 0.9, 0.96]}, "highest_power_factor_over_relaxation_time_1e10_W_per_m_K2_s": {"300 K": 19, "600 K": 30, "900 K": 37}, "doping_at_that_power_factor_per_cm3": {"300 K": 5e+19, "600 K": 1e+20, "900 K": 3e+20}, "seebeck_coefficient_at_that_power_factor_microvolt_per_K": {"300 K": 156, "600 K": 154, "900 K": 138}, "gap_of_these_bands_eV": 0.08}, "ground_state": {"method": "r²SCAN+rVV10", "program": "dft", "energy_above_hull_meV_per_atom": 0, "magnetic_order": "none"}, "notes_on_the_results": {"notes": ["The undoped crystal's own electrons and holes change the coefficient by 10 μV/K or more up to 10¹⁹ per cm³ at 300 K, up to 10¹⁹ at 600 K and up to 10²⁰ at 900 K, and the second set's often at heavier doping and lower temperature too. Those values hang on the gap, and on giving electrons and holes the same relaxation time. r²SCAN usually makes a gap too narrow. HSE06 gives these bands a gap of 0.13 eV.", "The bands have a gap of 0.08 eV, against a gap of 0.40 eV without spin–orbit coupling. A narrow gap or an overlap can change much with the method, and these results with it.", "The sums count the calculated bands' states within 1.2 eV of the band edges, with BoltzTraP2's limit on the Fermi function's argument (fd._FD_XMAX) set to 60. For the second set, our script finds the mean squared velocity at each energy in bins of 0.005 meV, on up to eight randomly shifted k-meshes.", "BoltzTraP2 interpolated the bands from 1,699 k-points that symmetry leaves distinct, and misses further points near the edges by about 1 meV. The crystal's lattice planes lie up to 20.8 Å apart, so each k-point near a band edge was put on a line of 16 across the zone, at right angles to those planes. As a check, the sums were repeated with lines of half as many, and with a Fourier series that is smoother from one line to the next, and on a coarser mesh of the interpolated bands, each time with other random shifts. That changes the given tables of Seebeck coefficients and conductivities by 5% or less, with a coefficient's size taken as at least 86 μV/K and at most 500. Any that it changes by over 5%, or doesn't give, is null, as is an axis's coefficient wherever its conductivity is. So is any mass or power factor that rests on one, or itself changes by over 10%, or whose best doping isn't settled.", "The undoped values hang on the gap, and the coefficient above all on the assumption that electrons and holes have the same relaxation time. At 600 and 900 K the two sets disagree even in its sign, so the bands alone don't settle it."]}, "run_times": {"this_property": ["r²SCAN single point, 2 runs (10 atoms): 10 s (49 k-points) and 19 s (169 k-points) on 4 vCPUs (AMD EPYC).", "r²SCAN single point with band energies, 2 runs (10 atoms, 100 k-points): 12 s (bands at 3 k-points) and 29 s (bands at 48 k-points) on 4 vCPUs (AMD EPYC).", "r²SCAN+SOC single point with band energies, 11 runs (10 atoms, 64 k-points): from 30 s (bands at 21 k-points) to 5.9 min (bands at 214 k-points) on 16 vCPUs, summing to 34 min.", "BoltzTraP2, band interpolation and Boltzmann transport, 4 runs (10 atoms, 26 bands): from 66 s (855 irreducible k-points) to 2.4 min (1,699 irreducible k-points) on 4 vCPUs (AMD EPYC), summing to 7.1 min.", "Together these used 9.5 vCPU-hours."]}}